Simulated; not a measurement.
{"formula": "Na2MgZr2Te6", "space_group": "C2/m", "property": "relaxed structure and formation energy", "method": {"name": "r²SCAN+rVV10", "program": "dft"}, "notes": ["A learned potential took the relaxation's first steps, and DFT finished it. No distortion of lower symmetry was looked for, except any that an order of spins or orbitals brings, so the crystal may be unstable against one.", "The values with spin–orbit coupling rest on a further run, with no atom moved. All the others leave it out.", "The hull is built from a list of measured and predicted phases of these elements, in the same method. Most of those were relaxed by a learned potential and then loosely by DFT, which in a few left the potential's cell as it was.", "In our tests the cohesive energies of 22 transition metals missed by 0.4 eV per atom on average, and a compound carries its elements' errors in proportion.", "A label such as Te1 counts that element's sites, in the structure's order.", "The formation energy is relative to bcc Na, hcp Mg, ω-Zr (lower in r²SCAN+rVV10 than its usual form) and trigonal Te.", "Our list of phases has no other structure of this formula, so none was compared.", "Without spin–orbit coupling, a narrow gap in r²SCAN+rVV10 of a compound of Sb, Te, Hg or Tl can be too wide as well as too narrow.", "With spin–orbit coupling a gap in r²SCAN+rVV10 is usually too narrow, so it needn't be nearer the real one than the gap without."], "caution": "Some of these results are doubtful; see the notes after them.", "values": {"formation_energy_eV_per_atom": -1.068, "energy_above_hull_meV_per_atom": 22, "cohesive_energy_eV_per_atom": 3.89, "band_gap_eV": 0.54, "gap_is_direct": false, "least_direct_gap_eV": 0.94, "density_g_per_cm3": 5.04, "volume_Å3_per_atom": 30.5, "magnetic_order": "none", "formation_energy_with_spin_orbit_eV_per_atom": -1.061, "band_gap_with_spin_orbit_eV": 0.25, "least_direct_gap_with_spin_orbit_eV": 0.64, "dimensions_of_bonding": 3, "is_polar": false, "nearest_neighbours_Å": {"Zr–Te": 2.91, "Mg–Te": 2.96, "Na–Te": 3.15}, "neighbours": {"Na": "6 Te (2 at 3.15 and 4 at 3.17 Å) [NaTe₆ octahedron, angles 82 to 99°]", "Mg": "6 Te (4 at 2.96 and 2 at 2.97 Å) [MgTe₆ octahedron]", "Zr": "6 Te (2 at 2.91 and 4 at 2.92 Å) [ZrTe₆ octahedron]", "Te1": "2 Zr at 2.92 Å, 1 Mg at 2.97 Å and 2 Na at 3.17 Å", "Te2": "2 Zr at 2.91 and 2.92 Å, 1 Mg at 2.96 Å and 2 Na at 3.15 and 3.17 Å"}, "lowest_mixture_of_other_formulas": [{"formula": "Na2ZrTe3", "space_group": "C2/m", "share_of_atoms": 0.545, "formation_energy_eV_per_atom": -1.127, "structure_is_by_analogy": true}, {"formula": "ZrTe2", "space_group": "P-3m1", "share_of_atoms": 0.273, "formation_energy_eV_per_atom": -1.057, "structure_is_from": "the Materials Project"}, {"formula": "MgTe", "space_group": "P6_3mc", "share_of_atoms": 0.182, "formation_energy_eV_per_atom": -1.029, "structure_is_from": "the Materials Project"}], "energy_above_that_mixture_meV_per_atom": 22}, "structure": {"cell": {"a": 7.183, "b": 12.514, "c": 7.844, "beta": 107.91}, "sites": [["Na", "4g", 0, 0.1647, 0], ["Mg", "2c", 0, 0, 0.5], ["Zr", "4h", 0, 0.3321, 0.5], ["Te", "4i", 0.2662, 0, 0.2752], ["Te", "8j", 0.2455, 0.1679, 0.7258]], "relaxed_in": "r²SCAN+rVV10", "before_relaxation": {"source": "a calculated one from the Alexandria database", "space_group": "C2/m", "cell": {"a": 7.207, "b": 12.603, "c": 8.075, "beta": 107.62}, "sites": [["Na", "4g", 0, 0.1646, 0], ["Mg", "2c", 0, 0, 0.5], ["Zr", "4h", 0, 0.332, 0.5], ["Te", "4i", 0.266, 0, 0.2815], ["Te", "8j", 0.2445, 0.1687, 0.7212]]}}, "notes_on_the_results": {"notes": ["With a gap as narrow as this crystal's, r²SCAN+rVV10 can put the wrong valley lowest, as it does in Ge.", "Through its 6 Te, Na shares edges with 3 Na, 2 Mg and 4 Zr, and corners with 2 Mg and 4 Zr. Through its 6 Te, Mg shares edges with 4 Na and 6 Zr, and corners with 4 Na. Through its 6 Te, Zr shares edges with 4 Na, 3 Mg and 3 Zr, and corners with 4 Na.", "No moments survive from a start with parallel spins.", "The band gap is indirect, from Γ to the zone-boundary point k = (0, 1, 0). The least direct gap lies at Γ. Here k is in the reciprocal axes of the conventional cell."], "on_the_method": {"known_error": "On compounds with a large volume per atom in our tests, it missed measured formation enthalpies by 0.06 eV per atom and volumes by 1.7% on average. Its competing phases and elements may have used any of our builds. Put on one zero, their energies agreed within 0.13 meV per atom in nine of ten, but about one magnetic run in fifty ended in another state."}}, "run_times": {"relaxation_and_ground_state": ["The learned potential PET-MAD, first guess at the structure, which DFT may not use (11 atoms): 11 s on 4 vCPUs (Intel Xeon).", "r²SCAN+rVV10 single point, 2 runs (11 atoms): 17 s (36 k-points) and 23 s (30 k-points, spin-polarised) on 4 vCPUs (Intel Xeon).", "r²SCAN+rVV10 single point, 2 runs (11 atoms): 11 s (192 k-points) and 11 s (120 k-points) on 16 vCPUs (Intel Xeon).", "r²SCAN+rVV10 relaxation (11 atoms, 4×4×4 k-mesh, 5 steps): 14 s on 16 vCPUs (Intel Xeon).", "r²SCAN+rVV10 single point with band energies, 2 runs (11 atoms, 80 k-points): 4 s (bands at 20 k-points) and 20 s (bands at 129 k-points) on 16 vCPUs.", "r²SCAN+rVV10+SOC single point with band energies, 2 runs (11 atoms, 36 k-points): 14 s (with a search for the band edges over many further k-points) and 27 s (bands at 12 k-points) on 16 vCPUs (Intel Xeon).", "Together these used 30 vCPU-minutes."]}}